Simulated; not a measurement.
{"formula": "HfS2", "space_group": "R-3m", "property": "Raman spectrum", "method": {"name": "harmonic modes at Γ, from force constants by displacements in r²SCAN+rVV10, and Born charges and Raman tensors by perturbation theory in r²SCAN, with Placzek's formula for a powder's areas at 532 nm and 300 K, off resonance", "program": "Our DFT code, with our own scripts for the modes, their symmetries and their areas", "known_error": "In our tests on 40 insulators, half of 110 measured Raman lines were met within 1.4%, and nine in ten within 7%; the line of largest area was the one that is measured strongest in 8 of 10 crystals (whose spectra we took from memory), and no efficiency was set against a measured one."}, "notes": ["Strongest means of largest area. Widths aren't calculated, and a narrow line may stand taller.", "The values leave out spin–orbit coupling.", "The remaining notes are on the crystal's structure and ground state.", "The gap in r²SCAN+rVV10 is typically 20 to 30% too narrow, by our tests."], "caution": "Some of these results are doubtful; see the notes after them.", "structure": {"cell": {"a": 3.633, "c": 18.021}, "sites": [["Hf", "3a", 0, 0, 0], ["S", "6c", 0, 0, 0.2536]], "relaxed_in": "r²SCAN+rVV10", "starting_structure": "a calculated one from the Alexandria database"}, "values": {"lines_allowed_by_symmetry": 2, "strongest_line_cm-1": 334, "strongest_line_percent_of_area": 66, "strongest_line_efficiency_1e-9_per_cm_per_sr": 1600, "total_efficiency_1e-9_per_cm_per_sr": 2500, "lines": [{"frequency_cm-1": 263, "symmetry": "Eg", "area_percent_of_strongest": 53, "kinetic_energy_and_motion": "S 100%"}, {"frequency_cm-1": 334, "symmetry": "A1g", "area_percent_of_strongest": 100, "kinetic_energy_and_motion": "S 100%"}], "optical_modes_by_where_symmetry_allows_them": {"Raman": "A1g + Eg", "infrared": "A2u + Eu"}, "mean_electronic_permittivity": 7.24}, "measured": ["Measured on HfS2 (P-3m1): electronic permittivity 6.2 (in the basal plane, infrared reflectivity).", "Measured on HfS2 (P-3m1): electronic permittivity 6.2 (in the basal plane)."], "ground_state": {"method": "r²SCAN+rVV10", "program": "our DFT code", "energy_above_hull_meV_per_atom": 7, "magnetic_order": "none"}, "repeats": [{"of": "the Raman spectrum", "report": ["The force constants were calculated again, by displacements in VASP with r²SCAN+rVV10, on the first calculation's structure, with no atom relaxed again. The highest mode lies at 336 cm⁻¹. The line at 334 cm⁻¹ moves to 336. The strengths weren't repeated, so the choice of the strongest line is the first calculation's. They would be compared in PBEsol, whose gap here is under the 1 eV that VASP's permittivity needs to settle.", "A value that rests on strengths which weren't repeated (here the scattering efficiency of the strongest Raman line above 50 cm⁻¹; the scattering efficiency of all the Raman lines above 50 cm⁻¹, longitudinal ones aside; the share of the strongest Raman line in the spectrum's area) isn't checked by this."], "run_times": {"this_calculation": ["Our DFT code, PBEsol DFPT Raman tensors and χ⁽²⁾ with their ground state (3 atoms, 7×7×7 k-mesh, 17×17×17 k-mesh for the density and further k-points of its own for the field's response): 93 s on 16 vCPUs (Intel Xeon)."]}}], "notes_on_the_results": {"notes": ["In the vibration at 334 cm⁻¹, with the largest move of an atom taken as 0.1 Å, the first-order changes of length include +0.06 Å for Hf–S (2.54 Å long).", "With a least direct gap of only 2.32 eV in r²SCAN+rVV10, the Raman strengths are rough, and in our test a gap of 1.2 eV gave ZnO the wrong strongest line. They grow fast as a gap narrows, so any error in the gap shows in them, and a laser of 2.33 eV that is near the real gap, or above it, gives other strengths, by resonance.", "A separate calculation of its harmonic spectrum, by frozen waves, found no imaginary mode at its own wavevectors.", "The remaining notes are on the crystal's structure and ground state.", "The crystal lies 7 meV per atom above another structure of this formula, in space group P-3m1."]}, "run_times": {"this_property": ["Our DFT code, r²SCAN+rVV10 finite-difference Γ-point phonons with their ground state (3 atoms, 242 k-points): 16 s on 4 vCPUs (AMD EPYC).", "Our DFT code, r²SCAN DFPT permittivity and Born charges with their ground state (3 atoms, 242 k-points, further k-points of its own for the field's response): 16 s on 4 vCPUs (AMD EPYC).", "Our DFT code, r²SCAN DFPT Raman tensors and χ⁽²⁾ with their ground state (3 atoms, 7×7×7 k-mesh, 10×10×10 k-mesh for the density and further k-points of its own for the field's response): 57 s on 16 vCPUs (Intel Xeon).", "Together these used 17 vCPU-minutes."]}}